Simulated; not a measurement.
{"formula": "La2O3", "space_group": "P-3m1", "property": "point defect", "of": {"defect": "Ti on La's site"}, "method": {"name": "HSE06 supercell at one k-point, with the atoms relaxed from where r²SCAN left them after a search in PBEsol, and corrected for its size, with r²SCAN's changes of energy in a larger supercell of 120 atoms", "program": "VASP 6.6.1, with our DFT code for the band gap and the permittivities, and pydefect 0.10.1 for the correction", "known_error": "Twelve levels of V to Ni in five semiconductors, none an oxide or halide, lay 0.2 eV too near the valence band on average and up to 0.75; those tests had no larger supercell and no relaxation in the hybrid. This method failed a later check on 3d metals on a host atom's site, though it would have passed without the cases in Ge. It missed 10 of 29 measured levels, and we allowed at most a fifth. With each missed one put at a band edge, it was off by 22% of the gap on average, and a guess of mid-gap by 22%. That leaves out 16 more, which it hadn't settled or hadn't been run for. Of the 14 in hosts other than Ge it missed 1, and was off by 9%, against that guess's 22%."}, "notes": ["Charges from +2 to −3 were calculated, in a supercell of 60 atoms whose images lie 10.0 Å apart. There, at one mean-value k-point, away from Γ, VASP relaxed 29 defect structures with PBEsol, and then, with r²SCAN, the best at each charge that the defect held. A relaxation stops, often at its first step in the second functional, once it is predicted to gain under 4 meV more in the first or 8 meV in the second, and that gain is counted. One that runs out of steps may have up to 50 meV left. The size correction (after Kumagai and Oba) uses a static permittivity of 26 to 27 by axis.", "Where Ti has a partly filled d or f shell, its levels are less sure, since its starting structures and spins come from semilocal functionals, and a hybrid too can misplace such a shell. Much of the conduction-band bottom lies on La, whose 4f levels r²SCAN misplaces, so the defect's levels are less sure than usual.", "Each charge's spin was chosen at a k-point that splits degenerate levels, and in PBEsol unless another came close there, so a higher one may be the true one. Only the nearest neighbours are listed, so longer bonds may be left out.", "The remaining notes are on the crystal's structure and ground state.", "The gap in r²SCAN is typically 20 to 30% too narrow, by our tests."], "caution": "Some of these results are doubtful; see the notes after them.", "values": {"host_band_gap_eV": 5.28, "stable_charges": [1, 0, -1, -2], "transition_levels": [{"charges": "+1/0", "above_valence_band_eV": 3.97, "below_conduction_band_eV": 1.31}, {"charges": "0/-1", "above_valence_band_eV": 4.74, "below_conduction_band_eV": 0.54}, {"charges": "-1/-2", "above_valence_band_eV": 4.84, "below_conduction_band_eV": 0.44}], "capture_of_a_carrier": {"charge_before": 0, "captures": "hole", "zero_phonon_line_eV": 3.97, "relaxation_energy_eV": 1.46, "mean_phonon_energy_meV": 67, "huang_rhys_factor": 21.7, "classical_barrier_to_nonradiative_capture_eV": 1.08, "emission_peak_if_radiative_eV": 2.51, "emission_width_at_300_K_eV": 0.79}}, "structure": {"cell": {"a": 3.935, "c": 6.126}, "sites": [["La", "2d", "1/3", "2/3", 0.2461], ["O", "1a", 0, 0, 0], ["O", "2d", "1/3", "2/3", 0.6461]], "relaxed_in": "r²SCAN", "starting_structure": "a calculated one from the Materials Project"}, "ground_state": {"method": "r²SCAN", "program": "our DFT code", "energy_above_hull_meV_per_atom": 0, "magnetic_order": "none"}, "notes_on_the_results": {"notes": ["VASP then relaxed the perfect cell and five of the defect's structures in HSE06, on the same lattice. The perfect cell's atoms moved by up to 0.01 Å, which gained 0.01 eV, and the defect's structures were given the same moves beforehand. The valence-band top is the perfect cell's highest level, moved by r²SCAN's step from its k-point to the true top. The gap of 5.28 eV is HSE06's by our DFT code on r²SCAN's structure, less the 0.01 eV by which relaxing narrowed it at the cell's k-point.", "With r²SCAN, VASP also relaxed the states that are stable or nearly so in a larger supercell, of 120 atoms whose images lie 13.6 Å apart, and corrected them likewise. That changed their energies by −0.02 eV at +1, +0.02 eV at 0, +0.05 eV at −1, +0.04 eV at −2 and +0.24 eV at −3. HSE06 wasn't run in that cell, and its energies at those charges are given the same changes. A still larger cell might move a level by up to as much again, either way.", "As the Fermi level rises through the gap, the defect's charge goes from +1 to 0, then −1, then −2. (+1/0) lies 3.97 eV above the valence-band top and 1.31 eV below the conduction-band bottom. (0/−1) lies 4.74 eV above the valence-band top and 0.54 eV below the conduction-band bottom. (−1/−2) lies 4.84 eV above the valence-band top and 0.44 eV below the conduction-band bottom.", "Counting from the valence-band top, the study from r²SCAN's energies, in HSE06's gap of 5.29 eV on r²SCAN's structure, has (+1/0) at 4.24 eV; (0/−1) at 4.58 eV; (−1/−2) at 4.81 eV; (−2/−3) at 5.15 eV.", "At a charge of +1, it has 4 O at 1.83 Å, where La had 7 O at 2.36 to 2.73 Å (of which 3 O are now 3.52 Å away), and lies 0.7 Å off the site. At a charge of 0, with one unpaired electron and 94% of the atoms' spin on one Ti, it has 4 O at 1.90 to 2.03 Å, where La had 7 O at 2.36 to 2.73 Å (of which 3 O are now 3.34 to 3.43 Å away), and lies 0.6 Å off the site. At a charge of −1, it has 4 O at 1.95 to 2.03 Å, where La had 7 O at 2.36 to 2.73 Å (of which 3 O are now 3.36 to 3.73 Å away), and lies 0.9 Å off the site. At a charge of −2, with one unpaired electron and 85% of the atoms' spin on one Ti, it has 4 O at 1.95 to 2.29 Å, where La had 7 O at 2.36 to 2.73 Å (of which 3 O are now 3.35 to 3.71 Å away), and lies 0.9 Å off the site.", "At a charge of −3 it can rearrange, but the best such structure that was found misses being stable by 0.01 eV where it comes nearest: it has 3 O at 1.91 to 1.98 Å, where La had 7 O at 2.36 to 2.73 Å (of which 4 O are now 3.25 to 3.54 Å away), and lies 0.5 Å off the site, and one O atom has moved 1.3 Å away from the defect's site.", "The defect's own relaxation in HSE06 gained 0.02 eV at +1, 0.01 eV at 0, 0.02 eV at −1, 0.03 eV at −2 and 0.03 eV at −3.", "At a charge of 0 the defect can capture a hole from the valence-band top, which frees 3.97 eV. The atoms then move, by 2.8 amu^½ Å in mass-weighted distance, and give 1.46 eV to phonons, so the emission peaks at 2.51 eV. Of that relaxation, 0.36 eV is the correction for the cell's size, mostly for the ions' polarisation beyond it. The motion and its forces are only those within the cell. By the forces that set off that motion, the phonons' mean energy is 67 meV, and so the Huang–Rhys factor is 22. That makes the band 0.74 eV wide at half its height in the cold, and 0.79 eV at 300 K. The two states' parabolas cross 1.1 eV up, which is the classical barrier to capture without light. Any error in HSE06's gap passes into these energies. Stiff modes rule the phonons' mean energy, so the Huang–Rhys factor is a lower bound. This isn't the light of a transition within Ti's own d or f shells, which wasn't calculated. In our one test, HSE06 put the emission of C in GaN 0.6 eV too low.", "In r²SCAN another spin lay about as low at a charge of −1 and −3. The hybrid may not have been run with that spin, so such a charge may be more stable than it seems here.", "The charge −1 is stable by only 0.05 eV, which is within this method's error, so it may not be stable at all. HSE06 often makes so wide a gap too narrow, by a few tenths of an eV or, in the widest, by over 2 eV, so levels may lie further from one edge or both than is given, and one just inside the true gap may be missed.", "The functionals r²SCAN and HSE06 agree that this defect can turn positive (a donor level) or negative (an acceptor level), but not on its charges: in r²SCAN it is stable at a charge of +1, 0, −1, −2 and −3; in HSE06 at +1, 0, −1 and −2. A level counts here however deep it is, and needn't dope the crystal. The defect has no settled list of charges in DD-RSH-CAM. Of the levels that can be compared, (+1/0) differs most: r²SCAN, HSE06 and DD-RSH-CAM put it 80%, 75% and 67% of the way up their gaps, and differ by 13% of the gap. Levels that aren't settled in DD-RSH-CAM are left out of this comparison, and the functionals may differ more on those. These results aren't independent: each hybrid starts from r²SCAN's structures and spins and tries no other charge, and r²SCAN takes HSE06's band edges.", "Across a series of dopants on La's site in this crystal, r²SCAN and HSE06 mostly agree on the trend of the levels that both give as values. Among 10 dopants, 46 pairs of those levels have the same charges and lie at least 5% of the gap apart in some functional, and both put 45 of these pairs in the same order. That leaves out any level that one of them doesn't settle, on which they may agree less. On whether a dopant can turn positive, negative, both or neither anywhere in the gap, they agree for 9 of the 9 whose stable charges both give. DD-RSH-CAM has too few of those levels to be compared."]}, "run_times": {"this_property": ["Our DFT code, r²SCAN single point (5 atoms, 144 k-points): 5 s on 4 vCPUs (AMD EPYC).", "Our DFT code, HSE06 single point with band energies (5 atoms, 75 k-points, bands at 7 k-points): 27 s on 16 vCPUs (AMD EPYC).", "Our DFT code, r²SCAN single point with band energies (5 atoms, 288 k-points, bands at 4 k-points): 5 s on 4 vCPUs (AMD EPYC).", "Our DFT code, r²SCAN DFPT Γ-point phonons, permittivity and Born charges with their ground state (5 atoms, 144 k-points, further k-points of its own for the field's response): 17 s on 4 vCPUs (AMD EPYC).", "pydefect, finite-size charge corrections, 43 runs: 2 to 4 s each on 4 vCPUs, summing to 2.0 min.", "Its runs, timed or not, include those on the perfect crystal, and the semilocal search for the defect's structures."]}}